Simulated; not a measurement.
{"material": "amorphous SiO₂/largely crystalline HfO₂ with an oxide layer of 75% In and 25% Mg", "family": "dipole layers between amorphous silica and largely crystalline hafnia", "design": {"dopant": "Mg", "codopant": "In", "share": 75}, "added_cations_1e14_per_cm2": {"In": 5.44, "Mg": 1.81}, "method": "Learned potentials made this structure. NEP89 quenched the two films, and PET-MAD relaxed them, and then, with every mass set to 25 u, melted the middle of the stack at 5000 K, held it at 3200 K for 4.5 ps, cooled it to 1400 K in 9 ps and then to 100 K, and relaxed it. r²SCAN at 500 eV (PAW, Γ point, dipole correction) then relaxed it for up to 12 steps, towards 0.12 eV/Å. Atoms tagged 0 stayed where the potentials put them, and those tagged 2 moved as one body. The undoped stacks' and crystalline oxides' values were calculated beforehand in the DFT code, with the same PAW files. A threshold shift is the vacuum step of a blank, which is the same stack with a layer of HfO₂, less this stack's.", "check_against_measurements": "This method missed its check: for six elements, differences between mean shifts were 0.32 V off, where 0.25 was allowed and predicting no change gives 0.44. That supports a large change's direction, and not its size. The other quantities are unchecked. No measured shift was compared for In.", "limits": "There is no silicon channel, gate metal or fixed charge, and the layer was put at the interface by hand. The potentials have no explicit long-range electrostatics. PET-MAD's energies favour large dipoles more than r²SCAN's do, so it probably exaggerates differences between layers. The slab's free faces can set its gap. The melt's height is fixed by an assumed volume for each oxide, which the added thickness mostly repeats.", "note": "This is one small glass. Its step scatters from glass to glass by 0.6 to 1.2 V, depending on the layer, so only the mean of many is a prediction. A state's shares are as the DFT code divides it among the atoms, and another division would give other shares.", "zero_of_the_shifts": "The blank only adds HfO₂ to HfO₂, which should shift nothing, yet its vacuum step lies 0.26 ± 0.05 V from that of the stack with no layer, for an unknown cause. So the zero of these shifts is unsure by about that much, and those from the blank were mostly more negative than the measured ones.", "threshold_shift_of_all_cells_V": {"mean": -0.276, "standard_error": 0.065, "cells": 128, "mean_from_the_stack_with_no_layer": -0.012}, "r2SCAN": {"vacuum_step_hafnia_less_silica_eV": -1.735, "slab_gap_eV": 2.806, "highest_filled_state_shares": {"O": 0.95, "Si": 0.03, "Hf": 0.0, "In": 0.01, "Mg": 0.0}, "lowest_empty_state_shares": {"O": 0.55, "Si": 0.03, "Hf": 0.03, "In": 0.37, "Mg": 0.02}, "threshold_shift_V": -0.09, "largest_force_left_eV_per_angstrom": 0.068, "dopants": {"In": {"effective_coordination_number": 4.44, "oxygen_bond_angstrom": 2.12, "share_of_its_oxygens_on_Si": 0.45, "share_of_its_oxygens_on_Hf": 0.45}, "Mg": {"effective_coordination_number": 4.33, "oxygen_bond_angstrom": 2.049, "share_of_its_oxygens_on_Si": 0.33, "share_of_its_oxygens_on_Hf": 0.56}}, "Si_O_Si_bridges": 42, "oxygens_on_one_Si": 12, "O_O_bonds": 0}, "structure_from_the_learned_potentials": {"cell_angstrom": [10.5, 10.5, 28.0], "elements": "O Si O O O O O O Si Si O O O Si O O O Si O O Si O O O Si Si O Si Si Si Si O O O O O O Si Si O Si O Si O O O O O Si Si O O O Si O O O Si O O Si O Si O O Si Si O O O O O Hf O O O Hf O O O O O O O O O Hf O Hf O O O O O O O Hf O O O O O Hf O Hf O O O Hf O Hf Hf Hf O O O Hf O Hf Hf O O O Hf Hf O Hf O Hf O O Hf O O O Hf O Hf Hf Hf O Hf O O O O O O In O In O O In O In O O In O In Mg Mg", "tags": "1100001100011111010100011011000110001000100101011100010010010101011010002121112222112222121221221112211112122222121211112112212221221111121221111111111111111111111", "positions_angstrom": [[0.143, 4.382, 11.69], [0.863, 1.081, 9.155], [7.84, 9.416, 5.501], [8.157, 5.403, 7.291], [1.144, 0.239, 5.748], [3.814, 4.537, 5.489], [6.335, 8.855, 10.259], [6.69, 0.918, 9.583], [5.002, 1.686, 6.024], [2.759, 5.348, 6.451], [5.724, 2.92, 5.278], [5.453, 6.158, 15.971], [4.291, 10.412, 9.457], [3.144, 9.868, 10.488], [7.857, 4.525, 11.654], [7.884, 4.283, 17.652], [7.448, 3.324, 8.799], [9.29, 5.162, 11.197], [1.737, 1.59, 7.87], [3.298, 8.271, 10.575], [8.158, 5.497, 5.663], [0.932, 2.723, 5.55], [3.029, 6.828, 5.87], [9.287, 5.121, 9.585], [10.138, 8.195, 11.639], [9.995, 9.21, 8.554], [9.94, 8.538, 10.055], [1.386, 3.34, 11.312], [6.322, 9.556, 6.068], [4.019, 7.942, 6.486], [8.679, 4.283, 8.341], [4.946, 5.565, 9.939], [9.331, 6.674, 11.922], [1.177, 5.092, 6.35], [6.14, 9.698, 7.685], [0.122, 8.522, 5.505], [1.984, 2.656, 12.637], [4.744, 5.787, 8.348], [5.435, 4.437, 5.732], [9.903, 0.354, 8.603], [6.498, 4.929, 12.5], [5.652, 0.36, 5.407], [0.051, 3.935, 6.128], [5.021, 4.151, 12.092], [9.838, 3.474, 7.523], [4.993, 2.97, 9.794], [8.956, 8.503, 7.541], [1.711, 10.476, 10.0], [3.712, 9.943, 13.506], [6.189, 2.297, 8.923], [4.578, 7.365, 7.922], [5.369, 8.294, 5.654], [9.338, 4.465, 5.174], [8.915, 9.675, 14.073], [8.583, 6.984, 5.263], [2.973, 9.179, 6.395], [0.714, 2.348, 10.185], [1.333, 9.26, 6.352], [5.412, 1.902, 7.569], [2.713, 4.138, 10.678], [9.041, 8.372, 5.919], [3.438, 10.489, 11.992], [1.845, 1.586, 6.251], [9.488, 9.408, 12.547], [5.596, 4.886, 7.295], [4.317, 4.157, 10.602], [5.872, 10.019, 9.267], [3.397, 1.702, 5.841], [2.365, 9.714, 14.436], [3.217, 5.222, 8.034], [0.969, 8.95, 7.909], [6.674, 5.241, 5.034], [6.352, 7.787, 22.54], [3.153, 9.621, 19.331], [10.308, 6.048, 22.913], [8.809, 2.266, 19.26], [9.093, 2.447, 17.33], [2.804, 0.508, 17.151], [2.25, 9.545, 22.961], [5.055, 9.536, 22.91], [2.569, 4.289, 21.137], [10.349, 4.3, 20.95], [5.275, 4.065, 17.683], [6.306, 2.515, 19.489], [2.251, 6.039, 22.954], [7.824, 0.79, 21.149], [6.35, 0.788, 22.537], [7.496, 9.541, 22.966], [4.204, 5.954, 17.61], [10.355, 0.792, 20.953], [8.256, 7.854, 17.359], [10.301, 2.552, 22.904], [2.574, 0.79, 21.145], [3.245, 6.213, 19.369], [5.105, 7.782, 20.952], [7.827, 7.794, 21.156], [4.355, 9.667, 17.524], [10.242, 4.114, 16.771], [3.007, 2.269, 19.071], [5.098, 4.286, 20.944], [2.244, 2.544, 22.955], [5.728, 9.369, 16.047], [6.984, 0.737, 19.043], [0.545, 6.606, 18.06], [6.306, 0.917, 15.462], [10.357, 7.806, 20.961], [0.499, 6.498, 15.003], [7.821, 4.296, 21.143], [3.689, 6.039, 21.427], [7.492, 2.541, 22.955], [8.939, 6.044, 21.44], [1.101, 4.293, 22.533], [3.735, 2.612, 17.192], [5.104, 0.783, 20.949], [7.97, 0.58, 17.282], [5.054, 6.032, 22.905], [7.234, 7.869, 19.114], [8.187, 5.814, 15.629], [1.863, 7.745, 18.934], [9.309, 5.886, 17.419], [5.05, 2.54, 22.902], [0.723, 9.389, 18.482], [4.702, 0.535, 14.189], [1.107, 7.794, 22.543], [1.101, 0.793, 22.538], [5.925, 6.326, 18.745], [3.69, 9.54, 21.432], [7.497, 6.037, 22.964], [8.934, 2.545, 21.43], [5.907, 9.409, 18.817], [10.306, 9.552, 22.924], [3.685, 2.54, 21.426], [3.295, 7.858, 17.343], [4.996, 2.885, 15.367], [8.444, 9.57, 19.406], [6.605, 4.311, 15.881], [6.264, 6.498, 12.451], [6.347, 4.289, 22.532], [1.688, 0.648, 18.949], [8.943, 9.545, 21.444], [2.575, 7.792, 21.148], [6.662, 4.395, 19.246], [0.289, 1.274, 17.435], [8.453, 6.079, 19.346], [7.614, 2.538, 15.827], [5.311, 1.096, 17.396], [8.32, 8.185, 14.387], [2.263, 2.546, 15.511], [3.563, 3.294, 13.836], [2.78, 5.25, 14.146], [5.076, 7.787, 11.46], [6.739, 4.336, 13.935], [10.026, 10.045, 15.246], [1.396, 4.676, 15.644], [7.684, 0.207, 14.202], [6.822, 7.646, 15.643], [1.078, 7.869, 12.217], [2.914, 4.535, 17.061], [2.165, 7.321, 13.855], [4.144, 8.334, 13.385], [1.315, 0.63, 15.546], [9.273, 6.521, 14.109], [9.456, 9.683, 17.525]]}, "structure_after_r2SCAN": {"cell_angstrom": [10.5, 10.5, 28.0], "elements": "O Si O O O O O O Si Si O O O Si O O O Si O O Si O O O Si Si O Si Si Si Si O O O O O O Si Si O Si O Si O O O O O Si Si O O O Si O O O Si O O Si O Si O O Si Si O O O O O Hf O O O Hf O O O O O O O O O Hf O Hf O O O O O O O Hf O O O O O Hf O Hf O O O Hf O Hf Hf Hf O O O Hf O Hf Hf O O O Hf Hf O Hf O Hf O O Hf O O O Hf O Hf Hf Hf O Hf O O O O O O In O In O O In O In O O In O In Mg Mg", "tags": "1100001100011111010100011011000110001000100101011100010010010101011010002121112222112222121221221112211112122222121211112112212221221111121221111111111111111111111", "positions_angstrom": [[0.092, 4.352, 11.689], [0.842, 1.081, 9.132], [7.84, 9.416, 5.501], [8.157, 5.403, 7.291], [1.144, 0.239, 5.748], [3.814, 4.537, 5.489], [6.287, 8.865, 10.268], [6.661, 0.92, 9.595], [5.002, 1.686, 6.024], [2.759, 5.348, 6.451], [5.724, 2.92, 5.278], [5.304, 6.02, 15.841], [4.257, 10.409, 9.405], [3.108, 9.82, 10.405], [7.8, 4.556, 11.582], [7.687, 4.153, 17.523], [7.448, 3.324, 8.799], [9.261, 5.15, 11.165], [1.737, 1.59, 7.87], [3.276, 8.221, 10.44], [8.158, 5.497, 5.663], [0.932, 2.723, 5.55], [3.029, 6.828, 5.87], [9.307, 5.125, 9.563], [10.124, 8.159, 11.586], [9.995, 9.21, 8.554], [9.886, 8.523, 10.025], [1.323, 3.314, 11.26], [6.322, 9.556, 6.068], [4.019, 7.942, 6.486], [8.679, 4.283, 8.341], [4.914, 5.573, 9.944], [9.306, 6.656, 11.875], [1.177, 5.092, 6.35], [6.14, 9.698, 7.685], [0.122, 8.522, 5.505], [1.9, 2.541, 12.539], [4.744, 5.787, 8.348], [5.435, 4.437, 5.732], [9.903, 0.354, 8.603], [6.433, 4.898, 12.442], [5.652, 0.36, 5.407], [0.051, 3.935, 6.128], [4.959, 4.135, 12.048], [9.838, 3.474, 7.523], [4.972, 2.982, 9.76], [8.956, 8.503, 7.541], [1.68, 10.476, 9.978], [3.558, 9.838, 13.435], [6.184, 2.298, 8.917], [4.578, 7.365, 7.922], [5.369, 8.294, 5.654], [9.338, 4.465, 5.174], [8.788, 9.586, 13.986], [8.583, 6.984, 5.263], [2.973, 9.179, 6.395], [0.64, 2.363, 10.122], [1.333, 9.26, 6.352], [5.412, 1.902, 7.569], [2.662, 4.118, 10.654], [9.041, 8.372, 5.919], [3.394, 10.396, 11.92], [1.845, 1.586, 6.251], [9.479, 9.347, 12.516], [5.596, 4.886, 7.295], [4.266, 4.149, 10.564], [5.845, 10.024, 9.257], [3.397, 1.702, 5.841], [2.187, 9.636, 14.306], [3.217, 5.222, 8.034], [0.969, 8.95, 7.909], [6.674, 5.241, 5.034], [6.089, 7.658, 22.372], [2.938, 9.486, 19.157], [10.045, 5.92, 22.746], [8.56, 2.143, 19.104], [8.919, 2.34, 17.189], [2.617, 0.395, 17.006], [1.987, 9.416, 22.793], [4.792, 9.407, 22.742], [2.305, 4.16, 20.969], [10.086, 4.171, 20.782], [5.068, 3.938, 17.542], [6.06, 2.374, 19.354], [1.987, 5.91, 22.787], [7.561, 0.661, 20.982], [6.087, 0.659, 22.369], [7.233, 9.412, 22.799], [4.008, 5.836, 17.447], [10.092, 0.662, 20.786], [8.02, 7.718, 17.207], [10.037, 2.423, 22.736], [2.311, 0.661, 20.978], [3.001, 6.097, 19.187], [4.842, 7.652, 20.784], [7.564, 7.665, 20.988], [4.16, 9.545, 17.351], [10.051, 4.008, 16.6], [2.813, 2.149, 18.932], [4.835, 4.157, 20.776], [1.981, 2.415, 22.788], [5.574, 9.236, 15.92], [6.752, 0.612, 18.875], [0.343, 6.531, 17.829], [6.182, 0.794, 15.351], [10.094, 7.677, 20.793], [0.43, 6.374, 14.769], [7.558, 4.167, 20.976], [3.425, 5.91, 21.259], [7.228, 2.412, 22.788], [8.676, 5.915, 21.272], [0.838, 4.164, 22.366], [3.543, 2.491, 17.064], [4.84, 0.654, 20.781], [7.769, 0.457, 17.117], [4.79, 5.903, 22.738], [6.998, 7.738, 18.95], [8.056, 5.709, 15.5], [1.668, 7.637, 18.739], [9.097, 5.763, 17.296], [4.786, 2.41, 22.735], [0.509, 9.292, 18.318], [4.538, 0.425, 14.142], [0.843, 7.665, 22.376], [0.838, 0.664, 22.37], [5.69, 6.191, 18.62], [3.427, 9.411, 21.264], [7.233, 5.908, 22.797], [8.671, 2.416, 21.262], [5.672, 9.277, 18.674], [10.043, 9.423, 22.757], [3.422, 2.411, 21.258], [3.108, 7.734, 17.15], [4.875, 2.774, 15.243], [8.208, 9.443, 19.239], [6.448, 4.187, 15.757], [6.179, 6.473, 12.48], [6.083, 4.16, 22.364], [1.481, 0.529, 18.804], [8.68, 9.416, 21.276], [2.312, 7.663, 20.981], [6.419, 4.244, 19.098], [0.132, 1.222, 17.324], [8.236, 5.972, 19.195], [7.482, 2.422, 15.678], [5.128, 0.97, 17.26], [8.216, 8.091, 14.285], [2.106, 2.443, 15.383], [3.46, 3.152, 13.733], [2.718, 5.112, 14.032], [5.017, 7.74, 11.395], [6.698, 4.23, 13.832], [9.838, 9.981, 15.202], [1.235, 4.564, 15.489], [7.528, 0.084, 14.057], [6.638, 7.521, 15.429], [1.097, 7.826, 12.054], [2.716, 4.41, 16.934], [2.102, 7.14, 13.682], [4.008, 8.231, 13.312], [1.143, 0.54, 15.415], [9.166, 6.433, 14.007], [9.229, 9.534, 17.37]]}, "run_times": ["melt and quench of 2 cells with the learned potential PET-MAD, 64 runs (163 atoms): 2,043 to 5,865 s each on 4 vCPUs (AMD EPYC, Intel Xeon).", "r²SCAN relaxation, 128 runs (163 atoms): 87 to 713 s each on 16 vCPUs (AMD EPYC, Intel Xeon).", "HSE06 single point, 4 runs (163 atoms): 634 to 851 s each on 16 vCPUs (AMD EPYC, Intel Xeon)."]}